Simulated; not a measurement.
{"formula": "RbMnTe2", "space_group": "I-4m2", "property": "magnetocrystalline anisotropy and orbital moments", "method": {"name": "r²SCAN with spin–orbit coupling, in the projected form, by second variation, summed by tetrahedra", "program": "dft", "known_error": "On 20 ferromagnetic metals in our tests, given their measured structures and orders, it had the measured easy direction for 16 and the anisotropy constant within a factor of two for 10, but another order can reverse its sign. r²SCAN has no unique form for spins that can tilt. On 60 random magnets with small cells, in the DFT code but with smearing, older PAW data and coarser k-meshes, the spin–orbit part in its multicollinear form, which we trust less, differed from the projected form's by a median of 21%, and had the other sign for 6. In the projected form, second variation came within 10% of self-consistent runs for 56 of the 58 of those that had both."}, "notes": ["The anisotropy is for 0 K, and includes the dipolar energy. We haven't tested the orbital moments against measurements.", "The remaining notes are on the crystal's structure and ground state.", "A real form can lie above another if it is made at high pressure or temperature. DFT can also misrank two forms, as r²SCAN puts rutile above anatase, and hcp Co above bcc.", "r²SCAN+rVV10 can give a metal moments that are too large, or that the real one lacks, and can choose the wrong order."], "caution": "The crystal's structure or ground state is in some doubt; see the notes after the results.", "structure": {"cell": {"a": 4.304, "c": 14.893}, "sites": [["Rb", "2a", 0, 0, 0], ["Mn", "2c", 0, 0.5, 0.25], ["Te", "4e", 0, 0, 0.3542]], "relaxed_in": "r²SCAN+rVV10", "starting_structure": "a calculated one from the Materials Project"}, "values": {"anisotropy_constant_MJ_per_m3": -1.04, "anisotropy_energy_meV_per_magnetic_atom": -0.89, "easy_plane_at_right_angles_to": "c", "direction_is_clear_of_the_k_point_error": true, "field_that_turns_it_out_of_the_plane_T": 7.7, "spin_magnetisation_T": 0.34, "orbital_moments_μB": {"spins along c": {"Mn": 0.056, "Te": 0.057}, "spins along a": {"Mn": 0.047, "Te": 0.065}}}, "ground_state": {"method": "r²SCAN+rVV10", "program": "dft", "energy_above_hull_meV_per_atom": 138, "magnetic_order": "ferromagnetic"}, "notes_on_the_results": {"notes": ["Spin–orbit coupling is added to the collinear state by second variation. In r²SCAN the spin moments within atomic spheres are Mn 4.13, Te −0.14 μB.", "The spins lie in the plane at right angles to c. Along c they cost 0.89 meV per magnetic atom more, so K = −1.04 MJ/m³, to within about 0.13 from the k-points and how they are summed.", "In meV per magnetic atom, the energy along a less that along c is made of −0.91 from spin–orbit coupling in second variation with smearing, +0.06 from removing the smearing and −0.04 from the dipolar fields between the atoms (without a sample's shape). Half the change in each element's spin–orbit energy is Rb +0.00, Mn +0.01, Te −0.86. That splits what two elements cause together equally between them, and would add up to the first part if second order were exact.", "Orbital moments are means over a site's atoms, projected on orthogonalised (Löwdin) atomic orbitals, in second variation, and positive where parallel to the atom's spin.", "As a magnet it has no easy axis, and so no magnetic hardness.", "The dipolar part is summed over the spin density of the run without spin–orbit coupling. It leaves out each atom's field on itself, taking an atom to be all the points that lie nearest to it.", "In its projected form, r²SCAN sees the spin density only along the direction that is being tested, so a tilt of the spins away from that direction has no exchange field.", "The finest k-mesh has 11,664 points. The directions' energies are summed on it by tetrahedra, which have no smearing but converge more slowly with the k-mesh. The density, the spin and orbital moments and the elements' shares have a Gaussian smearing of 0.1 eV. The PAW data and the cutoff, of 528 eV, are the defaults of the DFT code.", "The remaining notes are on the crystal's structure and ground state.", "Another structure of this formula, one from Alexandria in space group Pnma, lies 82 meV per atom below the crystal.", "The Mn ions lie on a symmetry axis and, by a rough count from the net moment, may have their d level partly filled, and no run started from a Jahn–Teller distortion that alternates from ion to ion. So r²SCAN+rVV10 could have missed a gap that needs such a distortion, or an order of the orbitals or charges."]}, "run_times": {"this_property": ["r²SCAN single point (4 atoms, 432 k-points, spin-polarised): 44 s on 4 vCPUs (Intel Xeon).", "NumPy and SciPy, dipolar sum over the spin density: 4 s on 4 vCPUs (Intel Xeon).", "r²SCAN single point with force-theorem magnetic anisotropy, continued from the converged state, 2 runs (4 atoms, 432 k-points, spin-polarised): 4.8 min (3,456-point k-mesh for the non-self-consistent bands) and 9.3 min (11,664-point k-mesh for the non-self-consistent bands) on 4 vCPUs (Intel Xeon).", "Together these used 60 vCPU-minutes."]}}